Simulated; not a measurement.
{"title": "A matched pair for the selective deposition of Al₂O₃: AlCl₃, with no inhibitor, on Mo(110) and on SiO₂", "precursor": "AlCl₃ [aluminium trichloride]", "series": ["Selective deposition: AlCl₃ [aluminium trichloride], with no inhibitor, on two surfaces. The first is each member in turn, and the second is amorphous SiO₂ with 4.1 OH per nm²", "Selective deposition: each precursor, with no inhibitor, on two surfaces. The first is bare Mo(110), and the second is amorphous SiO₂ with 4.1 OH per nm²"], "method": "Plane-wave PAW DFT, on periodic slabs. Learned potentials quenched any glass and proposed the poses and paths, and r²SCAN+rVV10 refined the lowest, so it gives the structures, bond lengths and charges. The other functionals' energies are single points on those structures, with hybrids only where the slab has a gap. A lower pose or path may exist, and only a few sorts of first reaction were searched.", "known_errors": "Such calculations failed our test of whether they predict a measured selectivity. A kinetic rule, which we fixed beforehand, turned their energies into a call of growth on one surface, on the other, or with no selectivity. It was right for 22 of 50 published cases (44%), where always saying “no selectivity” is right for 25. Of the 25 selective cases it got 6 and had 3 backwards, and it called 9 of the other 25 selective. Where all the functionals agreed it was right for 19 of 38. On 24 further cases it got 11, as does that same guess. This tests the slabs, the energies and that rule together, and says nothing of any one energy's accuracy. The simpler comparisons of rates that are given here weren't tested themselves, and neither they nor the methods' agreement should be read as a forecast of whether or where a film grows. Each surface is one small, ideal patch, which is taken to stay as it is. A rate is that of the most reactive site that was found, however scarce, so a face with few such sites can seem as reactive as one with many. Steps, grain boundaries, dirt, later reactions, the precursor's decomposition in the gas and the growth of nuclei are left out, so a ratio of first steps' rates isn't a film's selectivity. This method's transition states missed our check against measurements: r²SCAN+rVV10 put 18 of 19, mostly of small molecules on silicon and metals, lower against the gas than experiments do, and was off by 0.38 eV on average (76% of their mean size, or 3.7 decades in a rate at 250 °C), and rev-vdW-DF2 by 0.30 eV (59%). A second check judged r²SCAN+rVV10's mean errors by pass marks that we fixed beforehand. Its measurements are mostly of small molecules, and its desorptions mostly of weakly bound ones, near 200 K. The 55 free-energy barriers to desorption from metals were 22% off, mostly too high, which passes, but is no better than guessing one value for all (rev-vdW-DF2 was 30% off, mostly too low, and misses). Without Au and Ag r²SCAN+rVV10's error is 32%, which would miss. The 31 on bare oxides and graphite were 18% off, which passes (rev-vdW-DF2 was 29% off, and misses). The 20 prefactors of desorption were 1.5 decades off, mostly too high, which only just passes, but is no better than guessing one value for all. The 16 free-energy barriers to a first reaction on metals were 26% off, mostly too low, which misses (rev-vdW-DF2 was 26% off, mostly too low, and misses). The 14 free-energy barriers to a layer's decomposition on metals were 51% off, mostly too high, which misses, and is no better than guessing one value for all (rev-vdW-DF2 was 50% off, and misses). The worst was four times too high, in a perfect layer that left its fragments no free site, and 3 more layers gave no value. The 10 chances that a precursor reacts at a collision were 4.2 decades off, too high in 8, which misses, and is no better than guessing one value for all (rev-vdW-DF2 was 4.0 decades off, too high in 8, and misses). About half of those references are our estimates from the dose that saturates a face, whereas the calculation is for its best site. The 12 chances that H₂ or CH₄ reacts at a collision with a metal were 1.6 decades off, too high in 12, which passes (rev-vdW-DF2 was 1.0 decades off, too high in 10, and passes). The 43 full layers' densities were 27% off, which misses. On metals the outcome was right for 42 of 43 molecules that react on heating, and 18 of 27 that leave whole, which misses. Another 5 of its slowest cases hadn't ended. No rate was checked for a precursor of Mo, Ru or Hf, on a native oxide, or for any precursor on a layer. The SiO₂ slab isn't in its lowest form. The values here count from the slab as it was prepared, unless they say otherwise.", "definitions": "Energies are electronic ones, in eV, with no zero-point term. A binding energy, a top and a reaction energy count from the surface and the molecule apart, and are negative where they lie lower. A reaction's top is its highest saddle, or what stands in for one, and its products may lie higher still. Its barrier is that top above the whole molecule's bound state, as it's given. No barrier was searched between that state and the gas or a path's start, so the desorption barrier is taken as the binding's size. A reaction's values are those of the site where its path was followed, and its product may lie lower at another. A table of the fastest reaction's rates takes each method's own fastest at each temperature. A star marks what is bound to the surface, and ·H a molecule or ligand that has taken up a hydrogen.", "rates": {"about": "Rates are by transition-state theory, from each named method's energies on r²SCAN+rVV10's structures, with a value for each temperature. The spread is the range of the methods' logarithms. rev-vdW-DF2 and optB88-vdW are close kin, so their agreement shows little. Gases are ideal, with their translation, rigid rotation, symmetry number and spin. Calculated vibrations are r²SCAN+rVV10's harmonic ones, of the whole molecule and of the surface's light atoms that it engages. A small imaginary one counts as real, and any under 50 cm⁻¹ is raised to that. Estimated vibrations come from a rule of ours, which turns a gas's rigid motions into soft vibrations and is fitted to calculated ones, so their prefactors are only typical ones. On 919 calculated states, most of them outside that fit, it misses the free energy's thermal part by 12% on average (about 13-fold in a rate at 280 °C), and by far more with bulky ligands, so it's shifted to match a like calculated state where there is one. Every site is taken to cover 0.2 nm², to match the calculated one, to ignore its neighbours and to trap each molecule that strikes it while it's empty. Desorption follows from that by detailed balance. “At once” marks a constant over kT/h, about 10¹³ s⁻¹, where this theory fails and no spread is given. A reaction's rate is how fast an unreacted site is converted for good, if that were its only reaction. A product can fall back until its by-product leaves, or until a further step uses it up, which is assumed to take a second. Only the time that a site spends unreacted is counted, so a rate can exceed that step's. A reaction with no barrier, whose product lies below the bound molecule, is taken straight from the gas, with no wait as that molecule, so its rate is an upper limit. The rate includes the wait for a molecule, so it can't exceed the collisions, and methods that all reach that limit may still differ on the barrier. Tunnelling, other conformers and a weakly bound molecule's free gliding are left out, so the spread isn't the whole error. These are single steps on an ideal face, and not rates of growth.", "celsius": [150, 250, 350], "pressures_Pa": {"precursor": 10}}, "surfaces": {"Mo(110)": {"is": "bare Mo(110)", "work_function_eV": {"r²SCAN+rVV10": 4.74}}, "SiO₂": {"is": "amorphous SiO₂ with 4.1 OH per nm²", "note": "This is one patch of 1.5 nm² of one glass, whose sites differ from each other and from other patches'. It has strained small rings, and hollows about 5 Å deep.", "its_form_here": "These are the values of another form of the surface, 0.02 eV below the prepared one in r²SCAN+rVV10, to which it relaxed once a molecule was taken off.", "slab's_band_edges_from_the_vacuum_eV": {"r²SCAN+rVV10": {"highest_filled": -7.92, "lowest_empty": -1.73}, "HSE06-D3(BJ)": {"highest_filled": -8.86, "lowest_empty": -1.54}}}}, "precursor_on_the_clean_surfaces": {"Mo(110)": {"cell": "1.12 nm², 64 atoms before the gas, 3×3 k-points and 510 eV", "whole_molecule": {"held_by": "3 bonds between its Al and the face's Mo and 4 bonds between its Cl and the face's Mo", "shortest_distances_Å": {"its Al to the face's Mo": 2.58, "its Cl to the face's Mo": 2.59}, "its_most_stretched_bond": "Al–Cl, by 19%", "bader_charge_of_the_bound_molecule_e": -0.57, "binding_energy_eV": {"r²SCAN+rVV10": -2.89, "rev-vdW-DF2": -2.67, "optB88-vdW": -2.62, "spread": "0.27 eV (9%)"}, "vibrations": "calculated", "desorption": {"log10_prefactor_per_second_at_250_C": 16.3, "log10_rate_constant_per_second": {"r²SCAN+rVV10": [-16.9, -10.5, -6.3], "rev-vdW-DF2": [-14.3, -8.4, -4.5], "optB88-vdW": [-13.8, -8.0, -4.1], "spread": [3.1, 2.5, 2.2]}}}, "fastest_reaction_by_r²SCAN+rVV10_at_250_C": {"equation": "AlCl₃ → AlCl* + Cl* + Cl*", "doubts": ["Some of these results are doubtful; see the notes after them."], "sort": "a reaction in which its Al–Cl bond parts", "bader_charge_of_the_gas's_atoms_at_its_end_e": -0.84, "reaction_energy_eV": {"r²SCAN+rVV10": -3.89, "rev-vdW-DF2": -3.55, "optB88-vdW": -3.43, "spread": "0.46 eV (12%)"}, "vibrations": "calculated", "notes_on_the_results": {"doubts": ["No barrier was found on the path to its product, so its rate is an upper limit."]}}, "log10_rate_of_the_fastest_reaction_per_site_per_second": {"r²SCAN+rVV10": [4.3, 4.3, 4.3], "rev-vdW-DF2": [4.3, 4.3, 4.3], "optB88-vdW": [4.3, 4.3, 4.3], "spread": [0.0, 0.0, 0.0]}, "other_reactions": [{"equation": "AlCl₃ → AlCl* + Cl* + Cl*, in which further bonds part too", "doubts": ["Some of these results are doubtful; see the notes after them."], "r²SCAN+rVV10": {"top_eV": -2.69, "reaction_energy_eV": -3.89}, "notes_on_the_results": {"doubts": ["Its saddle is very loose, or another motion's.", "Bonds other than its own changed too, and the energies include that."]}}]}, "SiO₂": {"cell": "1.45 nm², 101 atoms before the gas, 1×1 k-points and 540 eV", "whole_molecule": {"held_by": "1 bond between its Al and the face's O and 1 hydrogen bond between its Cl and the face's H", "shortest_distances_Å": {"its Al to the face's O": 1.85, "its Cl to the face's H": 2.28}, "its_most_stretched_bond": "Al–Cl, by 4%", "bader_charge_of_the_bound_molecule_e": 0.02, "binding_energy_eV": {"r²SCAN+rVV10": -1.88, "rev-vdW-DF2": -1.67, "optB88-vdW": -1.81, "HSE06-D3(BJ)": -1.91, "ωB97M-V": -1.79, "spread": "0.24 eV (13%)"}, "vibrations": "calculated", "desorption": {"log10_prefactor_per_second_at_250_C": 17.2, "log10_rate_constant_per_second": {"r²SCAN+rVV10": [-4.3, -0.2, 2.6], "rev-vdW-DF2": [-1.8, 1.8, 4.3], "optB88-vdW": [-3.5, 0.5, 3.1], "HSE06-D3(BJ)": [-4.7, -0.5, 2.3], "ωB97M-V": [-3.3, 0.7, 3.3], "spread": [2.9, 2.3, 2.0]}}}, "fastest_reaction_by_r²SCAN+rVV10_at_250_C": {"equation": "O–H* + AlCl₃ → O–AlCl₂* + HCl", "sort": "exchange of its Cl with the face's O–H", "lengths_at_its_top_Å": {"O–H, parting": 1.37, "H–Cl, forming": 1.43, "Al–O, forming": 1.78}, "barrier_eV": {"r²SCAN+rVV10": 0.68, "rev-vdW-DF2": 0.69, "optB88-vdW": 0.73, "HSE06-D3(BJ)": 0.77, "ωB97M-V": 0.75, "spread": "0.09 eV (13%)"}, "top_eV": {"r²SCAN+rVV10": -1.2, "rev-vdW-DF2": -0.98, "optB88-vdW": -1.09, "HSE06-D3(BJ)": -1.14, "ωB97M-V": -1.04, "spread": "0.22 eV (18%)"}, "reaction_energy_with_the_by_product_in_the_gas_eV": {"r²SCAN+rVV10": -0.86, "rev-vdW-DF2": -0.7, "optB88-vdW": -0.81, "HSE06-D3(BJ)": -0.85, "ωB97M-V": -0.87, "spread": "0.17 eV (20%)"}, "the_same_with_the_product_settled_to_a_lower_form_which_the_rates_do_not_use_eV": {"r²SCAN+rVV10": -1.38, "rev-vdW-DF2": -1.22, "optB88-vdW": -1.32, "HSE06-D3(BJ)": -1.36, "ωB97M-V": -1.35, "spread": "0.16 eV (12%)"}, "desorption_barrier_of_the_by_product_eV": {"r²SCAN+rVV10": 0.35, "rev-vdW-DF2": 0.29, "optB88-vdW": 0.31, "HSE06-D3(BJ)": 0.31, "ωB97M-V": 0.27, "spread": "0.08 eV (23%)"}, "vibrations": "calculated", "log10_prefactor_per_second_at_250_C": 11.8}, "log10_rate_of_the_fastest_reaction_per_site_per_second": {"r²SCAN+rVV10": [4.1, 4.3, 4.3], "rev-vdW-DF2": [4.2, 4.3, 4.3], "optB88-vdW": [4.0, 4.3, 4.3], "HSE06-D3(BJ)": [3.6, 4.3, 4.3], "ωB97M-V": [3.9, 4.3, 4.3], "spread": [0.6, 0.0, 0.0]}}}, "comparison": {"about": "These are calculated steps on ideal slabs, and no forecast of whether or where a film grows, even where the methods agree. A rule that we built on such steps called 22 of 50 published cases of selective deposition rightly (44%), where always saying “no selectivity” gets 25. What follows comes from the same states as the rates above. The precursor's uptake is how often an empty site gains it for at least a second. Where the bound molecule stays that long, every collision is assumed to count, less any that a calculated saddle before that state turns back. Otherwise it's the collisions times the chance of its likeliest reaction that leaves its central atom there. It has a range where a product can fall back or carry that atom off, or where the whole molecule, if it ignored its neighbours, would fill most sites but leaves within a second, as the further step that uses that state up takes a second or no time. Where r²SCAN+rVV10 has a by-product leave within that second, its calculated exit is the further step, and gives no range.", "log10_of_the_precursor's_uptake_on_Mo(110)_over_that_on_SiO₂": {"r²SCAN+rVV10": [0.0, 0.0, 0.0], "rev-vdW-DF2": [0.0, 0.0, 0.0], "optB88-vdW": [0.0, 0.0, 0.0], "spread": [0.0, 0.0, 0.0]}, "at_250_C": "By r²SCAN+rVV10, on Mo(110) the precursor binds by 2.9 eV and stays, and is assumed to be taken up at every collision, which is an upper limit, as any barrier on its way in is left out. On SiO₂ the precursor binds by 1.9 eV and stays, and is assumed to be taken up at every collision, which is an upper limit, as any barrier on its way in is left out. Its calculated uptake is within tenfold on the two by all 3 methods. It's over 1 s⁻¹ on both by all 3 methods."}}